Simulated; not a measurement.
{"series": "elimination from an adsorbed fragment, as the face changes (reaction: SiH₂CH₃* → SiH* + CH₄(g); crystal: Si; cover of the other sites: H)", "what_changes": "the face", "about": "These values are gathered from the members' own records, and the series may have further members that aren't given here. A pair of members is compared in the methods that have both. The methods disagree on it if two put it in opposite orders, each by more than any stated margin, and it's otherwise too close to tell if one is within that margin. Signs are counted likewise. A percentage is null where the mean size is within the margin. Agreement between methods doesn't show that they're right.", "quantities": [{"quantity": "the barrier from the lowest earlier minimum on the surface to the saddle, in eV", "methods_and_checks": ["Plane-wave PAW DFT on slabs in the DFT code, with no zero-point terms. A learned potential proposed the structures, r²SCAN+rVV10 converged them, and any other method is a single point on those. This sort of step hasn't been checked against measurements. Where 17 of our saddles' energies from the gas were set against experiments, mostly for small molecules on silicon and metals, r²SCAN+rVV10 was off by 0.38 eV on average (70% of their mean size), and too low in 16. On the same structures the error was 0.30 eV (55%) in rev-vdW-DF2, 0.28 eV (51%) in RPBE. RPBE has no dispersion term, so can put a state that dispersion binds, as it does a large adsorbed molecule, far too high. The methods' agreement is therefore also counted without it. A value “on a cluster” is a hybrid's on the slab, corrected to the named method on a cluster that is cut from it, and so isn't independent of that hybrid's."], "members": [{"member": "(001)-2×1, at the two atoms of one dimer (Si–SiH₂CH₃ and Si–H)", "r²SCAN+rVV10": 2.74, "CCSD(T) on a cluster": 2.89, "HSE06-D3(BJ)": 2.8, "rev-vdW-DF2": 2.58, "RPBE": 2.67, "ωB97M-V": 2.91}, {"member": "(110), at two bonded surface atoms (Si–SiH₂CH₃ and Si–H)", "r²SCAN+rVV10": 2.76, "CCSD(T) on a cluster": 2.92, "HSE06-D3(BJ)": 2.8, "rev-vdW-DF2": 2.58, "RPBE": 2.63, "ωB97M-V": 2.94}], "agreement": {"margin": 0.03, "all methods but CCSD(T) on a cluster and RPBE": {"on_each_member's_sign": {"agree": 2, "disagree": 0}, "on_each_pair's_order": {"agree": 0, "disagree": 0, "too_close_to_tell": 1}}, "all methods": {"on_each_member's_sign": {"agree": 2, "disagree": 0}, "on_each_pair's_order": {"agree": 0, "disagree": 0, "too_close_to_tell": 1}}, "HSE06-D3(BJ) against r²SCAN+rVV10": {"on_each_member's_sign": {"agree": 2, "disagree": 0}, "on_each_pair's_order": {"agree": 0, "disagree": 0, "too_close_to_tell": 1}, "mean_difference": 0.05, "mean_absolute_difference_as_percent_of_the_mean_size": 1.8, "mean_absolute_difference_in_changes_between_members_as_percent_of_their_mean_size": null}, "rev-vdW-DF2 against r²SCAN+rVV10": {"on_each_member's_sign": {"agree": 2, "disagree": 0}, "on_each_pair's_order": {"agree": 0, "disagree": 0, "too_close_to_tell": 1}, "mean_difference": -0.17, "mean_absolute_difference_as_percent_of_the_mean_size": 6.2, "mean_absolute_difference_in_changes_between_members_as_percent_of_their_mean_size": null}, "ωB97M-V against r²SCAN+rVV10": {"on_each_member's_sign": {"agree": 2, "disagree": 0}, "on_each_pair's_order": {"agree": 0, "disagree": 0, "too_close_to_tell": 1}, "mean_difference": 0.175, "mean_absolute_difference_as_percent_of_the_mean_size": 6.4, "mean_absolute_difference_in_changes_between_members_as_percent_of_their_mean_size": null}, "CCSD(T) on a cluster against r²SCAN+rVV10": {"on_each_member's_sign": {"agree": 2, "disagree": 0}, "on_each_pair's_order": {"agree": 0, "disagree": 0, "too_close_to_tell": 1}, "mean_difference": 0.155, "mean_absolute_difference_as_percent_of_the_mean_size": 5.6, "mean_absolute_difference_in_changes_between_members_as_percent_of_their_mean_size": null}, "RPBE against r²SCAN+rVV10": {"on_each_member's_sign": {"agree": 2, "disagree": 0}, "on_each_pair's_order": {"agree": 0, "disagree": 0, "too_close_to_tell": 1}, "mean_difference": -0.1, "mean_absolute_difference_as_percent_of_the_mean_size": 3.6, "mean_absolute_difference_in_changes_between_members_as_percent_of_their_mean_size": null}}}, {"quantity": "the largest rise on the whole way from the reactants to the products, any desorption included, in eV", "methods_and_checks": ["Plane-wave PAW DFT on slabs in the DFT code, with no zero-point terms. A learned potential proposed the structures, r²SCAN+rVV10 converged them, and any other method is a single point on those. This sort of step hasn't been checked against measurements. Where 17 of our saddles' energies from the gas were set against experiments, mostly for small molecules on silicon and metals, r²SCAN+rVV10 was off by 0.38 eV on average (70% of their mean size), and too low in 16. On the same structures the error was 0.30 eV (55%) in rev-vdW-DF2, 0.28 eV (51%) in RPBE. RPBE has no dispersion term, so can put a state that dispersion binds, as it does a large adsorbed molecule, far too high. The methods' agreement is therefore also counted without it. A value “on a cluster” is a hybrid's on the slab, corrected to the named method on a cluster that is cut from it, and so isn't independent of that hybrid's."], "members": [{"member": "(001)-2×1, at the two atoms of one dimer (Si–SiH₂CH₃ and Si–H)", "r²SCAN+rVV10": 2.74, "CCSD(T) on a cluster": 2.89, "HSE06-D3(BJ)": 2.8, "rev-vdW-DF2": 2.58, "RPBE": 2.67, "ωB97M-V": 2.91}, {"member": "(110), at two bonded surface atoms (Si–SiH₂CH₃ and Si–H)", "r²SCAN+rVV10": 2.76, "CCSD(T) on a cluster": 2.92, "HSE06-D3(BJ)": 2.8, "rev-vdW-DF2": 2.58, "RPBE": 2.63, "ωB97M-V": 2.94}], "agreement": {"margin": 0.03, "all methods but CCSD(T) on a cluster and RPBE": {"on_each_member's_sign": {"agree": 2, "disagree": 0}, "on_each_pair's_order": {"agree": 0, "disagree": 0, "too_close_to_tell": 1}}, "all methods": {"on_each_member's_sign": {"agree": 2, "disagree": 0}, "on_each_pair's_order": {"agree": 0, "disagree": 0, "too_close_to_tell": 1}}, "HSE06-D3(BJ) against r²SCAN+rVV10": {"on_each_member's_sign": {"agree": 2, "disagree": 0}, "on_each_pair's_order": {"agree": 0, "disagree": 0, "too_close_to_tell": 1}, "mean_difference": 0.05, "mean_absolute_difference_as_percent_of_the_mean_size": 1.8, "mean_absolute_difference_in_changes_between_members_as_percent_of_their_mean_size": null}, "rev-vdW-DF2 against r²SCAN+rVV10": {"on_each_member's_sign": {"agree": 2, "disagree": 0}, "on_each_pair's_order": {"agree": 0, "disagree": 0, "too_close_to_tell": 1}, "mean_difference": -0.17, "mean_absolute_difference_as_percent_of_the_mean_size": 6.2, "mean_absolute_difference_in_changes_between_members_as_percent_of_their_mean_size": null}, "ωB97M-V against r²SCAN+rVV10": {"on_each_member's_sign": {"agree": 2, "disagree": 0}, "on_each_pair's_order": {"agree": 0, "disagree": 0, "too_close_to_tell": 1}, "mean_difference": 0.175, "mean_absolute_difference_as_percent_of_the_mean_size": 6.4, "mean_absolute_difference_in_changes_between_members_as_percent_of_their_mean_size": null}, "CCSD(T) on a cluster against r²SCAN+rVV10": {"on_each_member's_sign": {"agree": 2, "disagree": 0}, "on_each_pair's_order": {"agree": 0, "disagree": 0, "too_close_to_tell": 1}, "mean_difference": 0.155, "mean_absolute_difference_as_percent_of_the_mean_size": 5.6, "mean_absolute_difference_in_changes_between_members_as_percent_of_their_mean_size": null}, "RPBE against r²SCAN+rVV10": {"on_each_member's_sign": {"agree": 2, "disagree": 0}, "on_each_pair's_order": {"agree": 0, "disagree": 0, "too_close_to_tell": 1}, "mean_difference": -0.1, "mean_absolute_difference_as_percent_of_the_mean_size": 3.6, "mean_absolute_difference_in_changes_between_members_as_percent_of_their_mean_size": null}}}, {"quantity": "the reaction energy, in eV", "methods_and_checks": ["Plane-wave PAW DFT on slabs in the DFT code, with no zero-point terms. A learned potential proposed the structures, r²SCAN+rVV10 converged them, and any other method is a single point on those. This sort of step hasn't been checked against measurements. Where 17 of our saddles' energies from the gas were set against experiments, mostly for small molecules on silicon and metals, r²SCAN+rVV10 was off by 0.38 eV on average (70% of their mean size), and too low in 16. On the same structures the error was 0.30 eV (55%) in rev-vdW-DF2, 0.28 eV (51%) in RPBE. RPBE has no dispersion term, so can put a state that dispersion binds, as it does a large adsorbed molecule, far too high. The methods' agreement is therefore also counted without it. A value “on a cluster” is a hybrid's on the slab, corrected to the named method on a cluster that is cut from it, and so isn't independent of that hybrid's."], "members": [{"member": "(001)-2×1, at the two atoms of one dimer (Si–SiH₂CH₃ and Si–H)", "r²SCAN+rVV10": 1.81, "CCSD(T) on a cluster": 1.88, "HSE06-D3(BJ)": 1.76, "rev-vdW-DF2": 1.64, "RPBE": 1.51, "ωB97M-V": 1.85}, {"member": "(110), at two bonded surface atoms (Si–SiH₂CH₃ and Si–H)", "r²SCAN+rVV10": 1.89, "HSE06-D3(BJ)": 1.88, "rev-vdW-DF2": 1.66, "RPBE": 1.44, "ωB97M-V": 2.02}], "agreement": {"margin": 0.03, "all methods but CCSD(T) on a cluster and RPBE": {"on_each_member's_sign": {"agree": 2, "disagree": 0}, "on_each_pair's_order": {"agree": 0, "disagree": 0, "too_close_to_tell": 1}}, "all methods": {"on_each_member's_sign": {"agree": 2, "disagree": 0}, "on_each_pair's_order": {"agree": 0, "disagree": 1}}, "HSE06-D3(BJ) against r²SCAN+rVV10": {"on_each_member's_sign": {"agree": 2, "disagree": 0}, "on_each_pair's_order": {"agree": 1, "disagree": 0}, "mean_difference": -0.03, "mean_absolute_difference_as_percent_of_the_mean_size": 1.6, "mean_absolute_difference_in_changes_between_members_as_percent_of_their_mean_size": 50.0}, "rev-vdW-DF2 against r²SCAN+rVV10": {"on_each_member's_sign": {"agree": 2, "disagree": 0}, "on_each_pair's_order": {"agree": 0, "disagree": 0, "too_close_to_tell": 1}, "mean_difference": -0.2, "mean_absolute_difference_as_percent_of_the_mean_size": 10.8, "mean_absolute_difference_in_changes_between_members_as_percent_of_their_mean_size": 75.0}, "ωB97M-V against r²SCAN+rVV10": {"on_each_member's_sign": {"agree": 2, "disagree": 0}, "on_each_pair's_order": {"agree": 1, "disagree": 0}, "mean_difference": 0.085, "mean_absolute_difference_as_percent_of_the_mean_size": 4.6, "mean_absolute_difference_in_changes_between_members_as_percent_of_their_mean_size": 112.5}, "RPBE against r²SCAN+rVV10": {"on_each_member's_sign": {"agree": 2, "disagree": 0}, "on_each_pair's_order": {"agree": 0, "disagree": 1}, "mean_difference": -0.375, "mean_absolute_difference_as_percent_of_the_mean_size": 20.3, "mean_absolute_difference_in_changes_between_members_as_percent_of_their_mean_size": 187.5}}}]}